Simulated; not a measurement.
{"material": "amorphous Hf₈₃Al₁₇ oxide", "family": "amorphous high-κ oxides", "design": {"base": "Hf", "second": "Al", "second_percent": 17, "third": null, "third_percent": 0, "fourth": null, "fourth_percent": 0, "nitrogen": 0}, "nominal_atomic_percent": {"Al": 5.83, "Hf": 28.47, "O": 65.69}, "method": "One cell of this glass, which learned potentials quenched from the melt and DFT then relaxed. One cell's values scatter about the glass's. Springs kept the hot anions from pairing. So fast a quench leaves more disorder than a real glass has, and the composition may really crystallise or unmix. VASP then calculated the cells in r²SCAN+rVV10 at one k-point, without spin. A learned potential proposes how the ions follow a strain or a field, and directions in which it slides are pinned. That can leave one cell's modulus a fifth too high. The moduli are Voigt's averages, an upper bound. Neighbours are counted within 1.32 times the cation's usual distance to its three nearest anions, and their means are over the cations. The mean bond length averages each kind of bond's median. The formation energy is from the elements' crystals and molecules, with no correction. The electrons' responses are plain r²SCAN's. The spectrum is of independent electrons on a finer mesh, with the empty bands raised by HSE06's shift. Tauc's line is fitted where α is 30,000 to 200,000 per cm, and no gap is given where it ends well below the cells' lowest transitions. The index is at 633 nm, from ε∞ in a finite field, with that spectrum's dispersion.", "check_against_measurements": {"summary": "Against measurements on dense films and bulk glasses of oxides and oxynitrides, this method's mean error, and its root-mean-square error in a change, were: density 1% low and 5% (45 cases); Young's modulus 18% low and 21% (29 cases); index 1% high and 3% (34 cases); dielectric constant κ 3% low and 37% (76 cases); Tauc gap 13% low and 23% (31 cases, and 1 with no value). Over amorphous materials of all sorts, they were 1% high and 2% for 50 bond lengths, and 1% high and 13% for 53 coordination numbers. No formation energy or thermal conductivity was compared.", "properties": {"density": {"bar": "met", "least_change_taken_as_resolved": "12%"}, "Young's modulus": {"bar": "missed, with an error in a change of 21% (23% among films), against a bar of 11% and 64% for predicting no change", "least_change_taken_as_resolved": "26%"}, "refractive index": {"bar": "missed, with an error in a change of 4.1% among films, against a bar of 3.5% and 19% for predicting no change", "least_change_taken_as_resolved": "7%"}, "dielectric constant κ": {"bar": "missed, with an error in a change of 37% (45% among films), against a bar of 15% and 90% for predicting no change", "least_change_taken_as_resolved": "57%"}, "Tauc gap": {"bar": "missed, with an error in a change of 23%, against a bar of 9% and 39% for predicting no change", "least_change_taken_as_resolved": "26%"}, "mean bond length": {"bar": "missed, with an error in a change of 2.7% among films, against a bar of 2% and 22% for predicting no change", "least_change_taken_as_resolved": "4%"}, "mean coordination number": {"bar": "missed, with an error in a change of 13% (15% among films), against a bar of 10% and 69% for predicting no change", "least_change_taken_as_resolved": "17%"}}}, "atoms_in_the_cell": {"Al": 6, "Hf": 29, "O": 67}, "density_g_per_cm3": 8.923, "youngs_modulus_gpa": 178.207, "mean_coordination": 6.257, "mean_bond_length_angstrom": 2.072, "formation_energy_ev_per_atom": -3.675, "bulk_modulus_gpa": 162.432, "shear_modulus_gpa": 67.649, "failures": [], "structure_from_the_learned_potential": {"cubic_cell_side_angstrom": 10.629, "positions_angstrom": {"Al": [[0.674, 1.919, 1.245], [2.129, 2.451, 9.169], [2.375, 9.979, 8.03], [4.79, 5.57, 0.235], [3.971, 7.702, 6.745], [1.289, 4.157, 6.42]], "Hf": [[6.086, 10.586, 5.799], [2.472, 9.689, 1.747], [2.577, 7.27, 10.128], [8.137, 8.782, 7.622], [9.356, 5.634, 5.552], [5.786, 10.247, 2.312], [2.452, 4.492, 1.601], [7.552, 7.369, 0.211], [10.479, 7.381, 1.962], [0.192, 1.01, 6.682], [6.731, 7.592, 4.903], [9.705, 4.822, 0.16], [10.407, 9.59, 10.103], [3.697, 4.826, 8.128], [8.21, 1.736, 1.082], [3.157, 0.91, 4.942], [1.009, 8.848, 4.827], [4.406, 4.334, 4.912], [5.178, 9.172, 9.542], [7.32, 5.046, 2.677], [5.418, 1.947, 8.142], [8.697, 10.249, 3.854], [7.594, 2.88, 5.252], [3.53, 7.104, 3.4], [6.834, 5.62, 8.014], [8.388, 1.295, 8.506], [10.616, 2.949, 3.994], [0.429, 6.921, 7.999], [4.452, 2.042, 0.512]], "O": [[1.093, 8.307, 0.674], [0.89, 0.188, 0.824], [3.107, 5.065, 3.456], [5.17, 3.652, 6.894], [5.526, 4.88, 9.319], [7.895, 4.483, 6.564], [1.833, 3.721, 8.062], [6.908, 8.966, 3.504], [8.845, 4.047, 4.0], [9.207, 8.516, 0.715], [3.328, 9.212, 10.562], [3.835, 9.028, 7.944], [9.452, 2.053, 5.414], [4.802, 0.607, 9.648], [8.143, 6.41, 4.031], [0.453, 4.717, 4.865], [3.023, 5.174, 10.12], [10.546, 7.5, 6.001], [6.311, 9.037, 0.611], [10.153, 2.865, 0.213], [6.162, 1.551, 1.447], [0.434, 6.06, 9.821], [7.863, 6.979, 6.612], [1.652, 0.897, 8.502], [6.242, 6.129, 1.257], [1.623, 7.889, 3.073], [7.906, 0.001, 2.063], [2.912, 4.84, 6.159], [1.373, 2.367, 5.614], [7.896, 9.442, 5.696], [2.883, 7.798, 5.311], [4.826, 0.056, 4.221], [5.408, 8.644, 6.008], [6.739, 10.197, 8.137], [6.827, 7.713, 8.91], [9.583, 10.31, 7.844], [7.194, 1.029, 4.388], [9.793, 1.64, 2.53], [0.545, 5.382, 1.664], [1.27, 8.809, 8.792], [5.299, 6.353, 4.209], [1.889, 10.239, 6.322], [4.434, 0.861, 6.683], [9.901, 8.603, 3.449], [3.816, 2.609, 4.328], [8.19, 5.621, 9.612], [3.82, 0.589, 1.694], [8.987, 0.474, 10.266], [9.912, 2.303, 7.938], [8.807, 6.205, 1.495], [10.53, 5.172, 7.196], [4.468, 3.97, 1.205], [3.904, 2.844, 9.129], [6.29, 3.889, 4.03], [2.192, 2.55, 0.309], [8.042, 3.77, 1.363], [4.587, 7.19, 9.944], [10.339, 10.418, 5.106], [6.983, 2.289, 9.514], [2.021, 10.427, 3.673], [1.423, 2.905, 2.579], [5.026, 6.283, 7.115], [7.071, 1.663, 6.848], [9.505, 8.004, 8.85], [2.524, 6.69, 8.024], [3.227, 6.495, 1.418], [4.221, 8.772, 2.532]]}}, "structure_relaxed_by_dft": {"cubic_cell_side_angstrom": 10.605, "positions_angstrom": {"Al": [[0.67, 1.917, 1.25], [2.11, 2.454, 9.158], [2.375, 9.96, 8.027], [4.783, 5.551, 0.231], [3.962, 7.683, 6.732], [1.29, 4.158, 6.399]], "Hf": [[6.07, 10.553, 5.787], [2.475, 9.668, 1.747], [2.556, 7.256, 10.119], [8.114, 8.757, 7.59], [9.33, 5.613, 5.536], [5.768, 10.232, 2.319], [2.444, 4.473, 1.601], [7.534, 7.359, 0.203], [10.441, 7.353, 1.972], [0.198, 1.005, 6.665], [6.731, 7.576, 4.879], [9.683, 4.807, 0.155], [10.394, 9.565, 10.111], [3.682, 4.82, 8.118], [8.175, 1.723, 1.045], [3.144, 0.902, 4.946], [1.002, 8.828, 4.813], [4.404, 4.335, 4.903], [5.168, 9.146, 9.52], [7.308, 5.028, 2.658], [5.401, 1.943, 8.122], [8.691, 10.246, 3.834], [7.576, 2.865, 5.224], [3.511, 7.08, 3.395], [6.813, 5.6, 7.991], [8.369, 1.281, 8.467], [10.594, 2.937, 3.983], [0.422, 6.918, 7.985], [4.451, 2.037, 0.509]], "O": [[1.087, 8.296, 0.696], [0.895, 0.194, 0.832], [3.108, 5.045, 3.45], [5.159, 3.648, 6.883], [5.518, 4.851, 9.302], [7.87, 4.463, 6.538], [1.834, 3.716, 8.036], [6.887, 8.957, 3.492], [8.825, 4.036, 3.973], [9.185, 8.49, 0.731], [3.319, 9.195, 10.531], [3.825, 9.004, 7.929], [9.421, 2.035, 5.391], [4.782, 0.603, 9.63], [8.141, 6.4, 4.008], [0.454, 4.713, 4.85], [3.012, 5.158, 10.099], [10.506, 7.506, 6.009], [6.295, 9.019, 0.608], [10.149, 2.855, 0.189], [6.149, 1.551, 1.456], [0.435, 6.077, 9.823], [7.847, 6.953, 6.592], [1.648, 0.9, 8.485], [6.227, 6.116, 1.244], [1.606, 7.844, 3.08], [7.898, 10.604, 2.038], [2.906, 4.849, 6.143], [1.378, 2.365, 5.596], [7.887, 9.422, 5.664], [2.881, 7.793, 5.301], [4.796, 0.026, 4.226], [5.42, 8.608, 6.019], [6.72, 10.182, 8.108], [6.798, 7.701, 8.883], [9.541, 10.298, 7.76], [7.152, 1.024, 4.356], [9.77, 1.646, 2.507], [0.529, 5.349, 1.671], [1.262, 8.797, 8.787], [5.288, 6.341, 4.206], [1.877, 10.207, 6.318], [4.416, 0.854, 6.678], [9.87, 8.584, 3.454], [3.833, 2.594, 4.344], [8.179, 5.615, 9.571], [3.816, 0.589, 1.694], [8.982, 0.456, 10.223], [9.887, 2.308, 7.91], [8.774, 6.184, 1.485], [10.503, 5.167, 7.182], [4.47, 3.968, 1.209], [3.889, 2.837, 9.109], [6.277, 3.884, 4.01], [2.191, 2.553, 0.318], [8.035, 3.756, 1.342], [4.573, 7.163, 9.924], [10.339, 10.421, 5.063], [6.971, 2.256, 9.521], [2.021, 10.393, 3.665], [1.44, 2.88, 2.588], [5.011, 6.265, 7.104], [7.048, 1.663, 6.827], [9.471, 8.006, 8.844], [2.507, 6.686, 8.007], [3.197, 6.481, 1.419], [4.213, 8.743, 2.522]]}}, "run_times": ["melt and quench on the learned potential PET-MAD-S 1.6, 4 runs (99 to 102 atoms): 5,685 to 7,754 s each on 4 vCPUs (AMD EPYC).", "r²SCAN+rVV10 relaxation in VASP, 6 runs (99 to 102 atoms): 296 to 862 s each on 16 vCPUs (AMD EPYC, Intel Xeon).", "r²SCAN response to a field in VASP, 4 runs (99 to 102 atoms): 905 to 1,608 s each on 16 vCPUs (AMD EPYC, Intel Xeon).", "r²SCAN+rVV10 force constants in VASP, 4 runs (99 to 102 atoms): 499 to 977 s each on 16 vCPUs (AMD EPYC).", "r²SCAN+rVV10 elastic constants in VASP, 6 runs (99 to 102 atoms): 749 to 1,964 s each on 16 vCPUs (AMD EPYC, Intel Xeon).", "HSE06 levels in VASP, 4 runs (99 to 102 atoms): 165 to 291 s each on 16 vCPUs (AMD EPYC, Intel Xeon).", "r²SCAN optical spectrum in VASP, 4 runs (99 to 102 atoms): 588 to 995 s each on 16 vCPUs (AMD EPYC, Intel Xeon).", "melt and quench on the learned potential PET-MAD-S 1.6 (with VASP's single points, to correct its pressure), 2 runs (102 atoms): 5,303 to 6,461 s each on 4 vCPUs (Intel Xeon)."]}